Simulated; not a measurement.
{"material": "amorphous Si₄₆Sn₁₅Te₃₉", "family": "selector and phase-change alloys", "design": {"base": "Si", "second": "Te", "second_percent": 39, "third": "Sn", "third_percent": 15, "fourth": null, "fourth_percent": 0}, "nominal_atomic_percent": {"Si": 46.0, "Sn": 15.0, "Te": 39.0}, "method": "One cell of this glass, which learned potentials quenched from the melt and DFT then relaxed. One cell's values scatter about the glass's. The melts were cooled under a load, which was chosen to bring six trial glasses near their measured densities. So fast a quench leaves more disorder than a real glass has, and the composition may really crystallise or unmix. VASP then calculated the cells in r²SCAN+rVV10 at one k-point, without spin. A cell counts as relaxed if no force is over 0.15 eV/Å. A learned potential proposes how the ions follow a strain or a field, and directions in which it slides are pinned. That can leave one cell's modulus a fifth too high. The moduli are Voigt's averages, an upper bound. Neighbours are counted within 0.4 Å of the sum of their covalent radii but not across four-membered rings, and their means are over the atoms. The mean bond length averages each kind of bond's median. The formation energy is from the elements' crystals and molecules, whose runs had their own cutoff and k-meshes, with no correction. The electrons' responses are plain r²SCAN's. The spectrum is of independent electrons on a finer mesh, with the empty bands raised by HSE06's shift. Tauc's line is fitted where α is 100,000 to 400,000 per cm. The index is at 1550 nm, from that spectrum alone. The index leaves out the defects' absorption, below the Tauc gap or under 0.25 eV in r²SCAN. A nearly gapless cell's index can be a fifth from the others'.", "check_against_measurements": {"summary": "Against measurements on chalcogenide films and glasses, this method's mean error, and its root-mean-square error in a change, were: density 3% low and 4% (32 cases, and 1 with no value); Young's modulus 14% low and 20% (32 cases); index 7% high and 11% (18 cases); dielectric constant κ 4% high and 24% (8 cases, and 2 with no value); Tauc gap 22% low and 29% (27 cases). Over amorphous materials of all sorts, they were 1% high and 2% for 50 bond lengths, and 1% high and 13% for 53 coordination numbers. Between like materials the Tauc gap did no better than predicting no change. There were too few cases to judge dielectric constant κ. No formation energy or thermal conductivity was compared.", "properties": {"density": {"bar": "met", "least_change_taken_as_resolved": "10%"}, "Young's modulus": {"bar": "missed, with an error in a change of 20%, against a bar of 13% and 44% for predicting no change", "least_change_taken_as_resolved": "22%"}, "refractive index": {"bar": "missed, with an error in a change of 11%, against a bar of 3.5% and 22% for predicting no change", "least_change_taken_as_resolved": "13%"}, "mean bond length": {"bar": "missed, with an error in a change of 2.7% among films, against a bar of 2% and 22% for predicting no change", "least_change_taken_as_resolved": "4%"}, "mean coordination number": {"bar": "missed, with an error in a change of 13% (15% among films), against a bar of 10% and 69% for predicting no change", "least_change_taken_as_resolved": "17%"}}, "failed": {"Tauc gap, between like materials": "an error in a change of 29%, against a bar of 9% and 24% for predicting no change"}}, "atoms_in_the_cell": {"Si": 46, "Sn": 15, "Te": 39}, "density_g_per_cm3": 4.579, "youngs_modulus_gpa": 37.232, "mean_coordination": 3.22, "mean_bond_length_angstrom": 2.592, "formation_energy_ev_per_atom": 0.027, "bulk_modulus_gpa": 29.442, "shear_modulus_gpa": 14.44, "failures": [], "structure_from_the_learned_potential": {"cubic_cell_side_angstrom": 14.266, "positions_angstrom": {"Si": [[3.617, 12.198, 2.049], [5.342, 3.065, 5.122], [4.382, 3.04, 9.851], [8.82, 12.884, 0.853], [5.63, 0.23, 0.415], [5.755, 7.061, 0.353], [5.996, 1.118, 6.168], [5.087, 10.884, 0.834], [12.59, 6.639, 3.522], [12.192, 1.335, 1.946], [6.222, 13.816, 4.422], [5.189, 4.788, 8.43], [8.432, 4.188, 6.873], [1.88, 0.675, 11.035], [10.185, 4.622, 5.39], [6.251, 4.779, 6.348], [6.684, 12.436, 14.246], [4.321, 12.41, 4.372], [5.795, 9.987, 11.735], [3.175, 13.49, 12.397], [5.915, 3.075, 2.878], [5.925, 1.435, 10.806], [8.115, 1.834, 7.016], [3.999, 9.929, 13.228], [3.57, 10.996, 7.979], [4.896, 12.739, 8.733], [6.283, 1.86, 13.108], [9.816, 3.983, 3.181], [8.651, 0.791, 1.636], [10.85, 6.542, 9.148], [10.455, 12.906, 13.458], [5.086, 13.496, 10.978], [10.973, 6.796, 5.183], [3.408, 13.985, 0.482], [2.841, 1.496, 8.983], [10.204, 1.675, 3.095], [8.992, 5.016, 9.026], [6.513, 0.876, 2.465], [6.749, 12.137, 11.935], [11.635, 5.027, 2.049], [13.885, 8.009, 7.496], [4.188, 10.41, 5.722], [4.186, 0.27, 7.455], [3.388, 4.067, 11.734], [3.671, 7.605, 13.653], [11.555, 7.765, 7.247]], "Sn": [[9.989, 8.575, 1.149], [0.409, 5.42, 7.198], [12.869, 7.168, 12.255], [14.142, 13.117, 0.033], [8.213, 1.043, 9.519], [7.427, 9.257, 8.507], [4.652, 6.544, 5.217], [12.09, 11.302, 4.904], [0.947, 11.751, 8.002], [10.167, 0.849, 5.642], [12.671, 1.535, 9.03], [0.407, 9.04, 0.164], [11.79, 10.801, 9.879], [2.779, 8.695, 3.917], [3.544, 3.916, 2.0]], "Te": [[12.142, 11.047, 13.462], [12.654, 8.903, 2.375], [5.215, 4.136, 13.481], [5.649, 8.9, 2.26], [10.461, 8.319, 10.956], [1.21, 2.848, 12.165], [2.079, 11.203, 12.154], [8.703, 2.184, 13.74], [13.548, 3.423, 1.617], [9.716, 3.206, 10.602], [7.582, 4.898, 2.357], [0.057, 9.263, 9.678], [9.154, 7.949, 3.934], [4.646, 9.176, 9.531], [10.491, 10.035, 7.26], [2.118, 1.418, 1.734], [9.33, 11.292, 2.69], [1.46, 10.939, 2.32], [8.3, 12.469, 5.101], [0.309, 9.817, 5.804], [1.986, 6.843, 1.106], [12.845, 5.231, 10.031], [13.372, 13.614, 2.867], [2.907, 6.54, 11.436], [11.976, 13.503, 7.078], [2.536, 13.762, 5.65], [3.256, 6.429, 7.808], [0.87, 2.185, 7.639], [10.732, 5.954, 14.13], [12.061, 3.141, 6.131], [7.274, 8.285, 12.924], [6.349, 9.067, 5.819], [14.019, 13.659, 10.705], [2.925, 3.655, 4.934], [7.339, 12.321, 8.214], [6.828, 6.074, 9.908], [11.898, 0.794, 13.658], [0.609, 6.053, 4.293], [9.17, 12.76, 11.223]]}}, "structure_relaxed_by_dft": {"cubic_cell_side_angstrom": 14.292, "positions_angstrom": {"Si": [[3.589, 12.232, 2.014], [5.354, 3.101, 5.158], [4.351, 3.089, 9.834], [8.822, 12.982, 0.807], [5.599, 0.244, 0.373], [5.966, 7.191, 0.212], [6.002, 1.121, 6.167], [5.109, 10.945, 0.821], [12.617, 6.614, 3.545], [12.14, 1.269, 1.992], [6.184, 13.878, 4.362], [5.203, 4.841, 8.443], [8.441, 4.118, 6.936], [1.849, 0.69, 11.022], [10.188, 4.61, 5.461], [6.298, 4.802, 6.393], [6.7, 12.499, 14.226], [4.276, 12.476, 4.335], [5.749, 10.174, 11.679], [3.137, 13.537, 12.381], [5.892, 3.162, 2.905], [5.852, 1.493, 10.838], [8.134, 1.749, 7.041], [4.017, 10.014, 13.24], [3.549, 11.061, 7.934], [4.881, 12.798, 8.705], [6.255, 1.907, 13.138], [9.794, 3.978, 3.258], [8.569, 0.825, 1.659], [10.999, 6.44, 9.196], [10.499, 13.022, 13.457], [5.046, 13.586, 10.944], [11.003, 6.784, 5.233], [3.375, 14.021, 0.447], [2.822, 1.512, 8.967], [10.146, 1.672, 3.11], [9.041, 5.005, 9.049], [6.415, 0.944, 2.437], [6.735, 12.296, 11.898], [11.641, 4.958, 2.126], [13.998, 8.01, 7.459], [4.135, 10.469, 5.659], [4.159, 0.286, 7.426], [3.403, 4.11, 11.742], [3.798, 7.656, 13.624], [11.667, 7.708, 7.3]], "Sn": [[9.936, 8.473, 1.183], [0.604, 5.427, 7.187], [12.917, 6.882, 12.469], [14.2, 13.051, 0.174], [8.156, 1.153, 9.61], [7.397, 9.305, 8.612], [4.826, 6.669, 5.183], [11.955, 11.169, 5.025], [0.908, 11.706, 8.098], [10.198, 0.832, 5.624], [12.618, 1.42, 9.048], [0.399, 9.001, 0.039], [11.952, 10.701, 10.059], [2.811, 8.705, 3.834], [3.478, 3.973, 2.08]], "Te": [[12.129, 11.067, 13.527], [12.646, 8.829, 2.258], [5.206, 4.178, 13.52], [5.79, 8.955, 2.199], [10.65, 8.189, 11.062], [1.25, 2.853, 12.243], [2.07, 11.232, 12.127], [8.676, 2.233, 13.814], [13.564, 3.359, 1.762], [9.762, 3.214, 10.669], [7.606, 4.937, 2.359], [0.169, 9.179, 9.691], [9.208, 8.037, 4.031], [4.565, 9.275, 9.548], [10.58, 9.971, 7.459], [2.165, 1.35, 1.892], [9.384, 11.327, 2.589], [1.422, 10.955, 2.21], [8.317, 12.536, 4.943], [0.31, 9.889, 5.785], [2.095, 6.846, 1.032], [12.969, 5.105, 10.114], [13.262, 13.556, 2.938], [2.924, 6.588, 11.433], [12.01, 13.463, 6.994], [2.47, 13.774, 5.645], [3.37, 6.545, 7.753], [0.784, 2.11, 7.692], [10.671, 5.794, 14.224], [12.066, 3.095, 6.115], [7.355, 8.542, 12.761], [6.347, 9.147, 5.86], [13.996, 13.7, 10.783], [2.897, 3.535, 4.978], [7.31, 12.351, 8.21], [6.883, 6.093, 9.944], [11.959, 0.851, 13.726], [0.639, 6.008, 4.249], [9.213, 12.968, 11.181]]}}, "run_times": ["melt and quench on a learned NEP in LAMMPS, and an anneal on PET-MAD-S 1.6, 6 runs (100 atoms): 1,338 to 1,369 s each on 4 vCPUs (AMD EPYC).", "r²SCAN+rVV10 relaxation in VASP, 6 runs (100 atoms): 386 to 1,344 s each on 16 vCPUs (AMD EPYC).", "r²SCAN response to a field in VASP, 3 runs (100 atoms): 1,487 to 4,125 s each on 16 vCPUs (AMD EPYC, Intel Xeon).", "r²SCAN+rVV10 force constants in VASP, 2 runs (100 atoms): 463 to 507 s each on 16 vCPUs (AMD EPYC, Intel Xeon).", "r²SCAN+rVV10 elastic constants in VASP, 6 runs (100 atoms): 567 to 1,204 s each on 16 vCPUs (AMD EPYC, Intel Xeon).", "HSE06 levels in VASP, 4 runs (100 atoms): 123 to 205 s each on 16 vCPUs (AMD EPYC, Intel Xeon).", "r²SCAN optical spectrum in VASP, 4 runs (100 atoms): 547 to 839 s each on 16 vCPUs (AMD EPYC).", "r²SCAN response to a field in VASP, with no result: 84 s on 16 vCPUs (AMD EPYC)."]}